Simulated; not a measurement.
{"formula": "Bi2AsS2", "space_group": "C2/m", "property": "vacancy", "of": {"defect": "S vacancy", "site": ["S", "4i", 0.3317, 0, 0.4211], "charge": 0}, "method": {"name": "r²SCAN+rVV10 supercell, relaxed in a fixed cell", "program": "dft", "known_error": "In 25 pure metals the vacancy's energy was 0.3 eV from the measured one on average and up to 1.1 eV off, and five vacancies other than O's in compounds with a gap were 0.2 to 1.1 eV too low; no alloy or metallic compound was checked, and of magnetic compounds only two oxides, whose O vacancies were 0.3 and 0.9 eV too high."}, "notes": ["It is in a supercell of 60 atoms that repeats every 10.8 Å.", "In the compound the chemical potential of S is at most its element's, and wherever it is lower, the vacancy costs less by as much.", "Only the neutral defect was calculated, though in a crystal with a gap a charged one may cost less.", "An element's sites are numbered in the order in which the structure lists them.", "The values leave out spin–orbit coupling.", "The remaining notes are on the crystal's structure and ground state.", "Without spin–orbit coupling, the gap in r²SCAN+rVV10 of a compound of Pb, Bi or Po can be far wider than the real one, as it is in PbTe and Bi₂Te₃.", "With spin–orbit coupling a gap in r²SCAN+rVV10 is usually too narrow, so it needn't be nearer the real one than the gap without."], "values": {"formation_energy_with_its_atom_put_in_its_element_eV": 1.67, "the_same_with_no_atom_moved_eV": 2.02, "element_as": "orthorhombic S₈ (space group Fddd)", "change_of_net_moment_muB": 0.0}, "structure": {"cell": {"a": 10.841, "b": 4.057, "c": 12.699, "beta": 112.94}, "sites": [["Bi", "4i", 0.087, 0, 0.3975], ["Bi", "4i", 0.2736, 0, 0.8331], ["As", "4i", 0.1152, 0, 0.0088], ["S", "4i", 0.3317, 0, 0.4211], ["S", "4i", 0.4737, 0, 0.7634]], "relaxed_in": "r²SCAN+rVV10", "starting_structure": "a calculated one, made by putting other elements into a structure from the Materials Project or the Crystallography Open Database and relaxing it with the learned potential PET-OMat"}, "ground_state": {"method": "r²SCAN+rVV10", "program": "dft", "energy_above_hull_meV_per_atom": 15, "magnetic_order": "none"}, "notes_on_the_results": {"notes": ["Of the sites that DFT relaxed, the cheapest is S1.", "Relaxing moves the nearest atoms: 3 Bi by up to 0.35 Å inwards.", "The crystal's gap in r²SCAN+rVV10 is 0.45 eV, and the vacancy leaves no level deep in it, and no free electrons or holes. Its filled levels lie in the valence band or near it, so any electrons that it frees lie that low, which doesn't rule out a deep donor.", "A learned potential (PET-OMat) gave DFT its first guesses, and found no other low minimum by pushing the atoms around this vacancy. From the undistorted crystal, DFT reached the same energy. Also relaxed: S2, 0.17 eV higher (its largest move is Bi's 0.57 Å)."]}, "run_times": {"this_property": ["The learned potential PET-OMat, relaxations of a supercell with a vacancy (59 atoms, 2 defect positions): 45 s on 16 vCPUs (AMD EPYC).", "r²SCAN+rVV10 relaxation in a fixed cell, 5 runs (6 k-points): from 35 s (59 atoms, 8 steps) to 45 s (59 atoms, 9 steps) on 16 vCPUs (AMD EPYC), summing to 3.2 min.", "r²SCAN+rVV10 single point, 12 runs: from 10 s (10 atoms, 216 k-points) to 62 s (59 atoms, 36 k-points) on 16 vCPUs (AMD EPYC), summing to 6.5 min.", "r²SCAN+rVV10 single point (10 atoms, 36 k-points): 8 s on 4 vCPUs (AMD EPYC).", "Together these used 2.8 vCPU-hours.", "Its runs, timed or not, include those on the perfect crystal, but not any shared ones behind its element's energy."]}}